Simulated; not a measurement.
{"formula": "C10H14Cl4CoN4", "space_group": "C2/c", "property": "vacancy", "of": {"defect": "N vacancy", "site": ["N", "8f", 0.1679, 0.3844, 0.9568], "charge": 0}, "method": {"name": "r²SCAN+rVV10 supercell, relaxed in a fixed cell", "program": "dft", "known_error": "In 25 pure metals the vacancy's energy was 0.3 eV from the measured one on average and up to 1.1 eV off, and five vacancies other than O's in compounds with a gap were 0.2 to 1.1 eV too low; no alloy or metallic compound was checked, and of magnetic compounds only two oxides, whose O vacancies were 0.3 and 0.9 eV too high."}, "notes": ["It is in a ferromagnetic supercell of 198 atoms that repeats every 13.9 Å.", "Only the neutral defect was calculated, though in a crystal with a gap a charged one may cost less.", "An element's sites are numbered in the order in which the structure lists them.", "The remaining notes are on the crystal's structure and ground state.", "Without a U, the gap in r²SCAN+rVV10 of a compound with moments on an open d shell can be several times too narrow.", "r²SCAN+rVV10 can choose the wrong magnetic order, or give one to a crystal that really has none."], "caution": "Some of these results are doubtful; see the notes after them.", "structure": {"cell": {"a": 7.995, "b": 14.2, "c": 13.261, "beta": 96.27}, "sites": [["Co", "4e", 0, 0.0417, 0.25], ["C", "8f", 0.0097, 0.2735, 0.4748], ["C", "8f", 0.0127, 0.3301, 0.3913], ["C", "8f", 0.0786, 0.4149, 0.1174], ["C", "8f", 0.085, 0.3009, 0.9465], ["C", "8f", 0.1673, 0.4404, 0.0395], ["N", "8f", 0.0991, 0.2487, 0.8647], ["N", "8f", 0.1679, 0.3844, 0.9568], ["H", "8f", 0.0372, 0.1862, 0.8572], ["H", "8f", 0.0787, 0.2077, 0.482], ["H", "8f", 0.0871, 0.3081, 0.332], ["H", "8f", 0.0808, 0.4606, 0.1827], ["H", "8f", 0.1612, 0.2736, 0.8073], ["H", "8f", 0.2338, 0.408, 0.9], ["H", "8f", 0.2402, 0.5044, 0.0379], ["Cl", "8f", 0.1031, 0.0504, 0.6323], ["Cl", "8f", 0.2227, 0.1331, 0.304]], "relaxed_in": "r²SCAN+rVV10", "starting_structure": "a measured one from the Crystallography Open Database"}, "values": {"formation_energy_with_its_atom_put_in_its_element_eV": 4.06, "the_same_with_no_atom_moved_eV": 8.43, "element_as": "N₂ molecules", "change_of_net_moment_muB": -1.0}, "ground_state": {"method": "r²SCAN+rVV10", "program": "dft", "energy_above_hull_meV_per_atom": 164, "magnetic_order": "ferromagnetic", "kind_of_order_is_decided_in_this_method": false}, "notes_on_the_results": {"notes": ["Of the sites that DFT relaxed, the cheapest is N2.", "Relaxing moves the nearest atom, H, by 0.30 Å outwards. The distances that shorten by 0.4 Å or more, to under 3.6 Å, are 1 Cl–H from 2.24 to 1.30 Å, 1 H–N from 2.53 to 1.01 Å, 1 C–C from 2.39 to 1.44 Å, 2 C–C from 2.77 to 2.30 Å, 1 C–N from 3.58 to 2.45 Å, 1 Co–H from 3.53 to 2.81 Å and 39 more, which may include new bonds. Further out, 1 C, 1 N and 2 H move by 0.9 to 2.5 Å.", "The crystal's gap in r²SCAN+rVV10 is 2.18 eV, and the vacancy leaves 1.0 electrons in it, about 0.4 eV above the valence band, and 1.0 electrons in it, about 1.2 eV above the valence band, and 2.0 empty states in it, about 1.4 eV above the valence band. Further empty levels lie down to about 0.3 eV under the conduction band, and further filled levels lie up to about 0.2 eV above the valence band.", "A learned potential (PET-OMat) gave DFT its first guess. It also pushed the atoms around this vacancy to look for other minima, and the lowest that it reached in that way led DFT to the form that counts. Such a search can miss a still lower one. Also relaxed: N2 from the undistorted crystal, 0.12 eV higher (its largest move is H's 1.32 Å and its shortest new contact is C–H at 1.09 Å). A further site was relaxed only with that potential, which can't rule out N1.", "The crystal lies above a mixture that has elemental N, so N's chemical potential in it may be above the element's, which would raise the energy by as much.", "The remaining notes are on the crystal's structure and ground state.", "The magnetic order is undecided, since the lowest states are too close to rank with confidence."]}, "run_times": {"this_property": ["Choice of a supercell: 1 s on 16 vCPUs (Intel Xeon).", "The learned potential PET-OMat, relaxations of a supercell with a vacancy (197 atoms, 2 defect positions): 9.1 min on 16 vCPUs (Intel Xeon).", "r²SCAN+rVV10 relaxation in a fixed cell, 3 runs (4 k-points, spin-polarised): from 95 s (198 atoms, 7 steps) to 13 min (197 atoms, 13 steps) on 16 vCPUs, summing to 18 min.", "r²SCAN+rVV10 single point, 6 runs (spin-polarised): from 24 s (66 atoms, 12 k-points) to 3.1 min (197 atoms, 8 k-points) on 16 vCPUs, summing to 8.0 min.", "Together these used 9.2 vCPU-hours.", "Its runs, timed or not, include those on the perfect crystal, but not any shared ones behind its element's energy."]}}